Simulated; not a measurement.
{"formula": "GaCrSbO6", "space_group": "P4_2nm", "property": "magnetic ordering temperature, exchange couplings and magnons", "method": {"name": "r²SCAN+U (U = 1 eV on Cr) fit to collinear orders' energies, with a classical Monte Carlo", "program": "The DFT code and UppASD 6.0.2", "known_error": "On oxides and fluorides with a U it was mostly too low, and came within a quarter of the measured ordering temperature for 7 of 9 in our first test but only 1 of 11 in a second, where it gave 0.1 to 2 times the measured one, and it was far too high for a ferromagnetic iodide."}, "notes": ["These values belong to the calculated collinear order, which may well not be the real one, and another order would have others.", "The couplings are from the energies of collinear orders, with the relaxed crystal held. 14 runs were made, in cells of up to 36 atoms. The k-meshes have 50 to 100 points.", "The Curie–Weiss temperature is much rougher than an ordering temperature, and can have the wrong sign where couplings compete.", "A coupling's neighbours are the number of such pairs that an atom of its first site has, on average.", "With the same couplings, quantum spins S would have mean-field and Curie–Weiss temperatures (S + 1)/S times as large as these classical ones.", "With a U the couplings and magnons may still be too strong. Classical spins order too low, which can hide that in the temperature.", "The values leave out spin–orbit coupling.", "The remaining notes are on the crystal's structure and ground state.", "r²SCAN+U can choose the wrong magnetic order, or give one to a crystal that really has none."], "caution": "Some of these results are doubtful; see the notes after them.", "values": {"neel_temperature_K": null, "mean_field_temperature_K": null, "curie_weiss_temperature_K": 9.7, "model_keeps_the_order": null, "magnon_bandwidth_meV": null, "mean_spins_with_what_they_induce_μB": {"Cr": 2.0}, "chief_couplings": [{"pair": "Cr–Cr", "distance_Å": 4.53, "neighbours": 4, "spins": "opposed", "J_meV": -0.81}, {"pair": "Cr–Cr", "distance_Å": 5.54, "neighbours": 8, "spins": "half opposed", "J_meV": 0.79}, {"pair": "Cr–Cr", "distance_Å": 6.4, "neighbours": 2, "spins": "parallel", "J_meV": -0.3}]}, "structure": {"cell": {"a": 4.528, "c": 9.055}, "sites": [["Ga", "2a", 0, 0, 0], ["Cr", "2a", 0, 0, 0.3319], ["Sb", "2a", 0, 0, 0.6651], ["O", "4c", 0.1921, 0.1921, 0.1686], ["O", "4c", 0.1942, 0.1942, 0.4945], ["O", "4c", 0.2029, 0.2029, 0.8325]], "relaxed_in": "r²SCAN+U (U = 1 eV on Cr)", "starting_structure": "a calculated one from the Alexandria database"}, "ground_state": {"method": "r²SCAN+U", "program": "dft", "energy_above_hull_meV_per_atom": 27, "magnetic_order": "antiferromagnetic", "kind_of_order_is_decided_in_this_method": false}, "notes_on_the_results": {"notes": ["They are fitted to E = −Σ J e·e over pairs of unit vectors, so a positive J favours parallel spins. There are 5 couplings, out to 9.1 Å, which take in those of longer bonds. Of the couplings, 1 is too small to tell from none, and taken as none. The fit has no separate term for 3 bonds within that reach. The fit misses the energies by 0.05 meV per spin, where those energies span 6.7 meV per spin.", "All of one atom's couplings add up to: Cr +3.17 meV. In such a sum each counts as positive where it favours this order. In the model, parallel spins lie 0.33 meV per spin above this order, with the structure held.", "Cooled in UppASD, the model ends in a spiral or canted state, 0.03 meV per spin below this order. That gain is 1.7% of the cooled state's energy. In that state the Cr–Cr pairs at 4.53 Å that are opposed in this order have a mean cosine of −0.04, and the Cr–Cr pairs at 5.54 Å that are opposed in this order have a mean cosine of +0.46. The gain is under twice what the fit misses its own energies by, so it doesn't show which state is really lower.", "In a classical Monte Carlo (UppASD) the cooled state orders at 5.2 K, against 12 K in mean field. Since that state isn't the collinear order that was calculated, neither of its temperatures is given as a value.", "The remaining notes are on the crystal's structure and ground state.", "The magnetic order is undecided, since the lowest states are too close to rank with confidence.", "The gap depends on the order: in r²SCAN+U and on the same k-points, another state, with a net moment of 2.0 μB per formula unit, has a gap that is 0.29 eV narrower.", "In our tests on oxides of tetravalent or pentavalent Cr, so narrow a gap in r²SCAN with a U was typically a quarter of HSE06's. So it may be several times too narrow, though the only one that we could set against measurement was too wide."]}, "run_times": {"this_property": ["r²SCAN+U single point, 12 runs (36 atoms, spin-polarised): from 20 s (75 k-points) to 40 s (60 k-points) on 16 vCPUs (AMD EPYC), summing to 5.9 min.", "r²SCAN+U single point, 2 runs (18 atoms, 100 k-points, spin-polarised): 30 to 38 s each on 4 vCPUs (AMD EPYC).", "UppASD, classical Heisenberg Monte Carlo temperature scan with the model's ground state (4 spins and 28 couplings per cell, supercells of some thousands of spins): 29 s on 16 vCPUs (AMD EPYC).", "Together these used 1.8 vCPU-hours."]}}